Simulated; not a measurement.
{"series": "Light atoms in amorphous Ir₄₅Ta₅₅", "what_changes": "the guest", "about": "These values are gathered from the members' own records, and the series may have further members that aren't given here. A pair of members is compared in the methods that have both. The methods disagree on it if two put it in opposite orders, each by more than any stated margin, and it's otherwise too close to tell if one is within that margin. Signs are counted likewise. A percentage is null where the mean size is within the margin. Agreement between methods doesn't show that they're right.", "quantities": [{"quantity": "the solution energy at a cell's lowest site, from the element's gas (or diamond, or α-boron), in eV", "methods_and_checks": [{"for": ["H"], "about": "Plane-wave PAW DFT in VASP 6.6.1, as means over periodic cells of 100 to 120 atoms that learned potentials quenched. The learned potential PET-MAD-S 1.6 mapped the guest's sites and hops. r²SCAN chose among them, and relaxed the lowest site and the highest saddle. PBEsol and RPBE are single points on those structures, scaled to their own volumes of the host, and may themselves prefer others. No value includes vibrations, and the search can miss a lower site or chain. Between the cells of one glass, the activation energy of diffusion has a standard deviation of about 15%. The solution energy's is 0.06 eV for H in alloys and 0.2 eV in nitrides and carbides (of a typical 0.4 eV), 0.2 to 0.3 eV for N, O and F (about 10%), 0.3 to 0.4 eV for B, C and Cl (35 to 50%), and 0.2, 0.45 and 0.7 eV for He, S and Ar (about 20%). Br's is 0.7 eV, as large as its typical value. A smaller difference between two hosts may be chance. Its check against measurements missed. With zero-point terms, the main method's activation energies for H's hops in Pd–Si, Pd–Cu–Si and Fe–Ni–B were off by +32, +43 and −3%, or 26% on average, for a mark of 25% that was set beforehand. Four of those six measurements are of local hops, and against the two of long-range diffusion ours are about 50 and 80% too high. Near room temperature D was too low in all four glasses, by about 4 times (Fe–Ni–B), 30 (Pd–Si), several hundred or more (Ni–P) and 10⁵ (Ni–Zr, whose samples had less Zr and a few per cent of H). As effective barriers those are 34% too high on average, for the same mark, and their differences between the glasses were worse than a guess of none. In Pd–Si, r²SCAN's solution energy matched one that we derived from an isotherm, which is unsure by about 30%, while PBEsol's was 140% deeper and RPBE's about zero. The measured Fe–Ni glasses mostly had P or Mo too. A sample's H may fill its deepest sites, and against heavily loaded Ni–Zr and Ti–Ni our activation energies are about 70% higher."}, {"for": ["C", "N", "O", "F", "Cl"], "about": "Plane-wave PAW DFT in VASP 6.6.1, as means over periodic cells of 100 to 120 atoms that learned potentials quenched. The learned potential PET-MAD-S 1.6 mapped the guest's sites and hops. r²SCAN chose among them, and relaxed the lowest site and the highest saddle. PBEsol and RPBE are single points on those structures, scaled to their own volumes of the host, and may themselves prefer others. No value includes vibrations, and the search can miss a lower site or chain. Between the cells of one glass, the activation energy of diffusion has a standard deviation of about 15%. The solution energy's is 0.06 eV for H in alloys and 0.2 eV in nitrides and carbides (of a typical 0.4 eV), 0.2 to 0.3 eV for N, O and F (about 10%), 0.3 to 0.4 eV for B, C and Cl (35 to 50%), and 0.2, 0.45 and 0.7 eV for He, S and Ar (about 20%). Br's is 0.7 eV, as large as its typical value. A smaller difference between two hosts may be chance. This sort of case hasn't been checked against measurements. For H in metallic glasses, the same calculation mostly gave barriers that were too high, by 30 to 80%, and too low a D."}], "members": [{"member": "H", "r²SCAN": -0.44, "PBEsol": -0.56, "RPBE": -0.26}, {"member": "C", "r²SCAN": -1.44, "PBEsol": -1.42, "RPBE": -1.36}, {"member": "N", "r²SCAN": -2.61, "PBEsol": -2.8, "RPBE": -1.99}, {"member": "O", "note": "Its record lists doubts.", "r²SCAN": -3.8, "PBEsol": -3.6, "RPBE": -3.09}, {"member": "F", "note": "Its record lists doubts.", "r²SCAN": -2.86, "PBEsol": -2.66, "RPBE": -2.21}, {"member": "Cl", "note": "Its record lists doubts.", "PBEsol": 0.56, "RPBE": 1.17}]}, {"quantity": "the activation energy of permeation: the highest saddle on the lowest endless chain, from the element's gas (or diamond, or α-boron), in eV", "methods_and_checks": [{"for": ["H"], "about": "Plane-wave PAW DFT in VASP 6.6.1, as means over periodic cells of 100 to 120 atoms that learned potentials quenched. The learned potential PET-MAD-S 1.6 mapped the guest's sites and hops. r²SCAN chose among them, and relaxed the lowest site and the highest saddle. PBEsol and RPBE are single points on those structures, scaled to their own volumes of the host, and may themselves prefer others. No value includes vibrations, and the search can miss a lower site or chain. Between the cells of one glass, the activation energy of diffusion has a standard deviation of about 15%. The solution energy's is 0.06 eV for H in alloys and 0.2 eV in nitrides and carbides (of a typical 0.4 eV), 0.2 to 0.3 eV for N, O and F (about 10%), 0.3 to 0.4 eV for B, C and Cl (35 to 50%), and 0.2, 0.45 and 0.7 eV for He, S and Ar (about 20%). Br's is 0.7 eV, as large as its typical value. A smaller difference between two hosts may be chance. Its check against measurements missed. With zero-point terms, the main method's activation energies for H's hops in Pd–Si, Pd–Cu–Si and Fe–Ni–B were off by +32, +43 and −3%, or 26% on average, for a mark of 25% that was set beforehand. Four of those six measurements are of local hops, and against the two of long-range diffusion ours are about 50 and 80% too high. Near room temperature D was too low in all four glasses, by about 4 times (Fe–Ni–B), 30 (Pd–Si), several hundred or more (Ni–P) and 10⁵ (Ni–Zr, whose samples had less Zr and a few per cent of H). As effective barriers those are 34% too high on average, for the same mark, and their differences between the glasses were worse than a guess of none. In Pd–Si, r²SCAN's solution energy matched one that we derived from an isotherm, which is unsure by about 30%, while PBEsol's was 140% deeper and RPBE's about zero. The measured Fe–Ni glasses mostly had P or Mo too. A sample's H may fill its deepest sites, and against heavily loaded Ni–Zr and Ti–Ni our activation energies are about 70% higher."}, {"for": ["C", "N", "O", "F", "Cl"], "about": "Plane-wave PAW DFT in VASP 6.6.1, as means over periodic cells of 100 to 120 atoms that learned potentials quenched. The learned potential PET-MAD-S 1.6 mapped the guest's sites and hops. r²SCAN chose among them, and relaxed the lowest site and the highest saddle. PBEsol and RPBE are single points on those structures, scaled to their own volumes of the host, and may themselves prefer others. No value includes vibrations, and the search can miss a lower site or chain. Between the cells of one glass, the activation energy of diffusion has a standard deviation of about 15%. The solution energy's is 0.06 eV for H in alloys and 0.2 eV in nitrides and carbides (of a typical 0.4 eV), 0.2 to 0.3 eV for N, O and F (about 10%), 0.3 to 0.4 eV for B, C and Cl (35 to 50%), and 0.2, 0.45 and 0.7 eV for He, S and Ar (about 20%). Br's is 0.7 eV, as large as its typical value. A smaller difference between two hosts may be chance. This sort of case hasn't been checked against measurements. For H in metallic glasses, the same calculation mostly gave barriers that were too high, by 30 to 80%, and too low a D."}], "members": [{"member": "H", "r²SCAN": 0.53, "PBEsol": 0.38, "RPBE": 0.63}, {"member": "C", "r²SCAN": 1.38, "PBEsol": 1.29, "RPBE": 1.26}, {"member": "N", "r²SCAN": 0.37, "PBEsol": 0.1, "RPBE": 0.77}, {"member": "O", "note": "Its record lists doubts.", "r²SCAN": -1.51, "PBEsol": -1.54, "RPBE": -1.01}, {"member": "F", "note": "Its record lists doubts.", "PBEsol": -0.31, "RPBE": -0.01}, {"member": "Cl", "note": "Its record lists doubts.", "r²SCAN": 3.46, "PBEsol": 3.06, "RPBE": 3.67}]}, {"quantity": "the activation energy of diffusion: the highest saddle on the lowest endless chain, over the lowest site, in eV", "methods_and_checks": [{"for": ["H"], "about": "Plane-wave PAW DFT in VASP 6.6.1, as means over periodic cells of 100 to 120 atoms that learned potentials quenched. The learned potential PET-MAD-S 1.6 mapped the guest's sites and hops. r²SCAN chose among them, and relaxed the lowest site and the highest saddle. PBEsol and RPBE are single points on those structures, scaled to their own volumes of the host, and may themselves prefer others. No value includes vibrations, and the search can miss a lower site or chain. Between the cells of one glass, the activation energy of diffusion has a standard deviation of about 15%. The solution energy's is 0.06 eV for H in alloys and 0.2 eV in nitrides and carbides (of a typical 0.4 eV), 0.2 to 0.3 eV for N, O and F (about 10%), 0.3 to 0.4 eV for B, C and Cl (35 to 50%), and 0.2, 0.45 and 0.7 eV for He, S and Ar (about 20%). Br's is 0.7 eV, as large as its typical value. A smaller difference between two hosts may be chance. Its check against measurements missed. With zero-point terms, the main method's activation energies for H's hops in Pd–Si, Pd–Cu–Si and Fe–Ni–B were off by +32, +43 and −3%, or 26% on average, for a mark of 25% that was set beforehand. Four of those six measurements are of local hops, and against the two of long-range diffusion ours are about 50 and 80% too high. Near room temperature D was too low in all four glasses, by about 4 times (Fe–Ni–B), 30 (Pd–Si), several hundred or more (Ni–P) and 10⁵ (Ni–Zr, whose samples had less Zr and a few per cent of H). As effective barriers those are 34% too high on average, for the same mark, and their differences between the glasses were worse than a guess of none. In Pd–Si, r²SCAN's solution energy matched one that we derived from an isotherm, which is unsure by about 30%, while PBEsol's was 140% deeper and RPBE's about zero. The measured Fe–Ni glasses mostly had P or Mo too. A sample's H may fill its deepest sites, and against heavily loaded Ni–Zr and Ti–Ni our activation energies are about 70% higher."}, {"for": ["C", "N", "O", "F", "Cl"], "about": "Plane-wave PAW DFT in VASP 6.6.1, as means over periodic cells of 100 to 120 atoms that learned potentials quenched. The learned potential PET-MAD-S 1.6 mapped the guest's sites and hops. r²SCAN chose among them, and relaxed the lowest site and the highest saddle. PBEsol and RPBE are single points on those structures, scaled to their own volumes of the host, and may themselves prefer others. No value includes vibrations, and the search can miss a lower site or chain. Between the cells of one glass, the activation energy of diffusion has a standard deviation of about 15%. The solution energy's is 0.06 eV for H in alloys and 0.2 eV in nitrides and carbides (of a typical 0.4 eV), 0.2 to 0.3 eV for N, O and F (about 10%), 0.3 to 0.4 eV for B, C and Cl (35 to 50%), and 0.2, 0.45 and 0.7 eV for He, S and Ar (about 20%). Br's is 0.7 eV, as large as its typical value. A smaller difference between two hosts may be chance. This sort of case hasn't been checked against measurements. For H in metallic glasses, the same calculation mostly gave barriers that were too high, by 30 to 80%, and too low a D."}], "members": [{"member": "H", "r²SCAN": 0.96, "PBEsol": 0.94, "RPBE": 0.89}, {"member": "C", "r²SCAN": 2.82, "PBEsol": 2.71, "RPBE": 2.62}, {"member": "N", "r²SCAN": 2.98, "PBEsol": 2.9, "RPBE": 2.76}, {"member": "O", "note": "Its record lists doubts.", "r²SCAN": 2.29, "PBEsol": 2.06, "RPBE": 2.08}, {"member": "F", "note": "Its record lists doubts.", "r²SCAN": 2.33, "PBEsol": 2.36, "RPBE": 2.2}, {"member": "Cl", "note": "Its record lists doubts.", "r²SCAN": 2.73, "PBEsol": 2.5, "RPBE": 2.5}], "agreement": {"margin": 0.05, "all methods": {"on_each_member's_sign": {"agree": 6, "disagree": 0}, "on_each_pair's_order": {"agree": 14, "disagree": 0, "too_close_to_tell": 1}}, "PBEsol against r²SCAN": {"on_each_member's_sign": {"agree": 6, "disagree": 0}, "on_each_pair's_order": {"agree": 14, "disagree": 0, "too_close_to_tell": 1}, "mean_difference": -0.107, "mean_absolute_difference_as_percent_of_the_mean_size": 5.0, "mean_absolute_difference_in_changes_between_members_as_percent_of_their_mean_size": 16.2}, "RPBE against r²SCAN": {"on_each_member's_sign": {"agree": 6, "disagree": 0}, "on_each_pair's_order": {"agree": 14, "disagree": 0, "too_close_to_tell": 1}, "mean_difference": -0.177, "mean_absolute_difference_as_percent_of_the_mean_size": 7.5, "mean_absolute_difference_in_changes_between_members_as_percent_of_their_mean_size": 8.9}}}]}